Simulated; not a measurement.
{"formula": "AuScTe2", "space_group": "P-42_1m", "property": "refractive index and optical absorption", "method": {"name": "r²SCAN with spin–orbit coupling, by independent particles, with the shift that would give HSE06's gap without the coupling, and without excitons, local fields or phonons", "program": "dft", "known_error": "In our tests it missed 15 measured gaps of compounds of Tl, Pb or Bi by 0.4 eV on average, mostly too low, and eight refractive indices were 4% too high."}, "notes": ["Each transition is smeared by 0.1 eV, which limits how well an onset is placed.", "The remaining notes are on the crystal's structure and ground state.", "The ground state's two gaps alone don't show whether spin–orbit coupling has inverted the bands.", "Without spin–orbit coupling, a narrow gap in r²SCAN+rVV10 of a compound of Sb, Te, Hg or Tl can be too wide as well as too narrow.", "With spin–orbit coupling a gap in r²SCAN+rVV10 is usually too narrow, unless the bands are inverted, so it needn't be nearer the real one than the gap without."], "caution": "Some of these results are doubtful; see the notes after them.", "values": {"refractive_index_at_long_wavelengths": 3.9, "electronic_permittivity": 15.2, "refractive_index_at_589_nm": 4.8, "refractive_index_at_589_nm_by_polarisation": {"across c": 5.05, "along c": 4.29}, "birefringence_at_long_wavelengths": 0.336, "birefringence_at_589_nm": 0.753, "abbe_number": null, "onset_of_direct_absorption_at_1_per_μm_eV": 0.7, "onset_above_band_gap_eV": 0.18, "onset_of_direct_absorption_at_10_per_μm_eV": 1.73, "direct_absorption_at_589_nm_per_μm": 47, "efficiency_of_an_ideal_solar_cell_0.5_μm_thick_by_direct_absorption_percent": 13.9}, "structure": {"cell": {"a": 6.575, "c": 4.742}, "sites": [["Au", "2a", 0, 0, 0], ["Sc", "2c", 0, 0.5, 0.1677], ["Te", "4e", 0.1998, 0.6998, 0.6944]], "relaxed_in": "r²SCAN+rVV10", "starting_structure": "a calculated one from the Alexandria database"}, "ground_state": {"method": "r²SCAN+rVV10", "program": "dft", "energy_above_hull_meV_per_atom": 61, "magnetic_order": "none"}, "notes_on_the_results": {"notes": ["Every transition is moved up by 0.36 eV, which without the coupling would make the least direct gap 0.70 eV, as in HSE06. The coupling narrows r²SCAN's least direct gap by 0.15 eV, to 0.18 eV, which the shift makes 0.54 eV. It narrows r²SCAN's band gap by 0.16 eV, and the same change turns the 0.68 eV in HSE06 into 0.53 eV.", "Some polarisation reaches 1 per μm at 0.62 eV, and at 0.89 eV all of them do, a spread of 0.27 eV. By axis, it is first reached at 0.62 eV across c and 0.89 eV along c.", "Up to 8 eV, the mean ε₂, smoothed, has a peak of 20 at 2.1 eV.", "Light of 589 nm lies above the direct gap, so the index there is the real part of a complex one, which we haven't tested and which can change fast with the wavelength. The mean index doesn't rise from 656 nm to 486, where it is 5.26 and 3.89, so it has no Abbe number.", "Sunlight (AM1.5G) offers 65.8 mA/cm² above the band gap of 0.53 eV, of which a film 500 nm thick on a mirror, with no reflection at its front, absorbs 57.4. With only the radiative loss of a perfect absorber with that gap, a film's efficiency would be 13.9%. That is as uncertain as the absorption near the edge.", "Without the coupling, by the same functional and shift, absorption would reach 1 per μm at 0.80 eV, which is 0.12 eV above its band gap of 0.68 eV; the spread between polarisations would be 0.48 eV; at 589 nm the absorption would be 57 per μm and the index 5.05; a film's efficiency would be 19.4%.", "The shift exceeds the unshifted direct gap with the coupling, so the strength of the absorption near the edge is uncertain.", "The onsets share the error of HSE06's gap. In our tests on 27 semiconductors to which it gave under 1 eV, HSE06 missed the measured gap by 0.2 eV on average."]}, "run_times": {"this_property": ["r²SCAN single point, 2 runs (8 atoms): 11 s (48 k-points) and 14 s (180 k-points) on 4 vCPUs (AMD EPYC).", "r²SCAN single point with band energies, 3 runs (8 atoms, 175 k-points): from 14 s (bands at 9 k-points) to 29 s (bands at 69 k-points) on 4 vCPUs (AMD EPYC), summing to 58 s.", "HSE06 single point with band energies (8 atoms, 64 k-points, bands at 1 k-point): 34 s on 16 vCPUs (AMD EPYC).", "r²SCAN+SOC single point with band energies (8 atoms, 72 k-points, with a search for the band edges over many further k-points): 12 s on 16 vCPUs (AMD EPYC).", "r²SCAN+SOC ground state and band symmetries (8 atoms, 96 k-points): 44 s on 16 vCPUs (AMD EPYC).", "r²SCAN+SOC single point with independent-particle optics (8 atoms, 175 k-points, 11,200-point k-mesh for the optics, 96 empty bands): 61 min on 32 vCPUs (Intel Xeon).", "r²SCAN single point with independent-particle optics (8 atoms, 175 k-points, 11,200-point k-mesh for the optics, 48 empty bands): 5.9 min on 16 vCPUs (AMD EPYC).", "r²SCAN single point with independent-particle optics (8 atoms, 160 k-points, 48 empty bands): 15 min on 4 vCPUs (Intel Xeon).", "Together these used 35 vCPU-hours."]}}